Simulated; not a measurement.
{"formula": "Cs2Ag2MnCl6", "space_group": "C2/m", "property": "relaxed structure and formation energy", "method": {"name": "r²SCAN+U+rVV10 (U = 1.7 eV on Mn)", "program": "dft", "known_error": "On oxides and halides with a U in our tests, it missed measured formation enthalpies by 0.03 eV per atom and volumes by 2% on average. Its competing phases and elements may have used any of our builds. Put on one zero, their energies agreed within 0.13 meV per atom in nine of ten, but about one magnetic run in fifty ended in another state."}, "notes": ["A learned potential took the relaxation's first steps, and DFT finished it. No distortion of lower symmetry was looked for, except any that an order of spins or orbitals brings, so the crystal may be unstable against one.", "The hull is built from a list of measured and predicted phases of these elements, in the same method. Most of those were relaxed by a learned potential and then loosely by DFT, which in a few left the potential's cell as it was.", "The energies of the metals with a U, and of O₂, F₂ and Cl₂, each have a shift that is fitted to measured formation enthalpies.", "A label such as Cl1 counts that element's sites, in the structure's order.", "The formation energy is relative to bcc Cs, fcc Ag, Mn's fitted energy and Cl₂'s fitted energy.", "Our list of phases has no other structure of this formula, so none was compared.", "Its gap is called direct or indirect in the zone of the magnetic cell, which is twice as large as the crystal's primitive cell and folds its bands.", "In our tests on five chlorides and bromides, the gap in r²SCAN with a U was up to 1.5 eV too narrow.", "r²SCAN+U+rVV10 can choose the wrong magnetic order, or give one to a crystal that really has none."], "structure": {"cell": {"a": 13.824, "b": 7.253, "c": 7.233, "beta": 120.36}, "sites": [["Cs", "4i", 0.2415, 0, 0.7042], ["Ag", "4i", 0.4141, 0, 0.2847], ["Mn", "2a", 0, 0, 0], ["Cl", "4i", 0.2146, 0, 0.167], ["Cl", "8j", 0.0318, 0.2404, 0.2762]], "relaxed_in": "r²SCAN+U+rVV10 (U = 1.7 eV on Mn)", "before_relaxation": {"source": "a calculated one from the Alexandria database", "space_group": "C2/m", "cell": {"a": 13.447, "b": 7.661, "c": 7.624, "beta": 119.9}, "sites": [["Cs", "4i", 0.2294, 0, 0.6974], ["Ag", "4i", 0.4294, 0, 0.2736], ["Mn", "2a", 0, 0, 0], ["Cl", "4i", 0.2201, 0, 0.1632], ["Cl", "8j", 0.0292, 0.2273, 0.2631]]}}, "values": {"formation_energy_eV_per_atom": -1.487, "energy_above_hull_meV_per_atom": 57, "band_gap_eV": 2.72, "gap_is_direct": true, "least_direct_gap_eV": 2.72, "density_g_per_cm3": 3.98, "volume_Å3_per_atom": 28.44, "magnetic_order": "antiferromagnetic", "kind_of_order_is_decided_in_this_method": true, "net_moment_μB_per_formula_unit": 0.0, "dimensions_of_bonding": 3, "is_polar": false, "nearest_neighbours_Å": {"Ag–Cl": 2.44, "Mn–Cl": 2.52, "Cs–Cl": 3.46}, "neighbours": {"Cs": "10 Cl (8 at 3.46 to 3.72 and 2 at 4.23 Å) and 3 Ag (1 at 3.63 and 2 at 4.24 Å) [2 more Cl at 4.47 Å]", "Ag": "3 Cl (1 at 2.44 and 2 at 2.51 Å) and 1 Ag at 2.80 Å [AgCl₃, with angles of 97 and 129°]", "Mn": "6 Cl (4 at 2.52 and 2 at 2.58 Å) [MnCl₆ octahedron, angles 86 to 94°]", "Cl1": "1 Ag at 2.44 Å, 1 Mn at 2.58 Å (Ag–Cl–Mn 174°) and 4 Cs (1 at 3.55, 1 at 3.71 and 2 at 3.72 Å)", "Cl2": "1 Ag at 2.51 Å, 1 Mn at 2.52 Å (Ag–Cl–Mn 133°) and 3 Cs (1 at 3.46, 1 at 3.60 and 1 at 4.23 Å)"}, "lowest_mixture_of_other_formulas": [{"formula": "CsMnCl3", "space_group": "R-3m", "share_of_atoms": 0.455, "formation_energy_eV_per_atom": -1.982, "structure_is_from": "the Materials Project"}, {"formula": "CsAgCl2", "space_group": "Cmcm", "share_of_atoms": 0.364, "formation_energy_eV_per_atom": -1.462, "structure_is_from": "the Materials Project"}, {"formula": "AgCl", "space_group": "Fm-3m", "share_of_atoms": 0.182, "formation_energy_eV_per_atom": -0.617, "structure_is_from": "the Materials Project"}], "energy_above_that_mixture_meV_per_atom": 57}, "notes_on_the_results": {"notes": ["Through its 3 Cl, Ag shares corners with 3 Mn. Through its 6 Cl, Mn shares corners with 6 Ag. That count leaves out Cs.", "Occupations of the d shells' natural orbitals, out of 1 for each spin, with U = 1.7 eV on Mn: Mn, majority 1.00 × 3, 0.99 × 2 and minority 0.10, 0.08, 0.03 × 2, 0.02."]}, "run_times": {"relaxation_and_ground_state": ["The learned potential PET-OMat, first guess at the structure, which DFT may not use (11 atoms): 12 s on 4 vCPUs (AMD EPYC).", "r²SCAN+U+rVV10 single point, 5 runs (11 atoms, spin-polarised): from 15 s (30 k-points, light settings) to 21 s (48 k-points, light settings) on 4 vCPUs (Intel Xeon), summing to 90 s.", "r²SCAN+U+rVV10 single point, 8 runs (spin-polarised): from 8 s (22 atoms, 15 k-points, light settings) to 33 s (22 atoms, 64 k-points) on 16 vCPUs (Intel Xeon), summing to 2.1 min.", "r²SCAN+U+rVV10 relaxation (11 atoms, 3×3×3 k-mesh, spin-polarised, 7 steps): 16 s on 16 vCPUs (AMD EPYC).", "r²SCAN+U+rVV10 single point with band energies, 2 runs (22 atoms, 64 k-points, spin-polarised): 38 s (bands at 22 k-points) and 76 s (bands at 72 k-points) on 16 vCPUs (Intel Xeon).", "Together these used 76 vCPU-minutes."]}}